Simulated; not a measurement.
{"formula": "Ni2CrSe4", "space_group": "P-1", "property": "band gap", "method": {"name": "HSE06, without phonons or spin–orbit coupling", "program": "dft", "known_error": "In our tests HSE06 left no gap in two magnets that are measured to have one of about 1 eV or more."}, "notes": ["The calculation keeps the crystal's symmetry, so it could miss a gap that needs orbitals or charges to order, or atoms to pair.", "The remaining notes are on the crystal's structure and ground state.", "Without a U, r²SCAN can turn an insulating sulfide or selenide with moments into a metal, as r²SCAN did GaV₄S₈ in our tests, though most such metals had no gap in HSE06 either.", "r²SCAN can give a metal moments that are too large, or that the real one lacks, and can choose the wrong order."], "values": {"band_gap_eV": 0.0}, "structure": {"cell": {"a": 3.692, "b": 6.409, "c": 6.241, "alpha": 63.41, "beta": 87.12, "gamma": 76.12}, "sites": [["Ni", "2i", 0.3194, 0.4637, 0.296], ["Cr", "1a", 0, 0, 0], ["Se", "2i", 0.1096, 0.7489, 0.4529], ["Se", "2i", 0.3938, 0.2568, 0.0378]], "relaxed_in": "r²SCAN", "starting_structure": "a calculated one from the Alexandria database"}, "ground_state": {"method": "r²SCAN", "program": "dft", "energy_above_hull_meV_per_atom": 56, "band_gap_eV": 0.0, "magnetic_order": "antiferromagnetic"}, "notes_on_the_results": {"notes": ["The remaining notes are on the crystal's structure and ground state.", "Another structure of this formula, one from Alexandria in space group Imma, lies 33 meV per atom below the crystal."]}, "run_times": {"this_property": ["HSE06 single point with band energies, 2 runs (14 atoms, 64 k-points, bands at 9 k-points, spin-polarised): 4.0 to 4.5 min each on 16 vCPUs (Intel Xeon).", "PBEsol+U single point, 6 runs (14 atoms, 12 k-points, spin-polarised): 15 to 24 s each on 4 vCPUs (Intel Xeon), summing to 2.1 min.", "PBEsol+U search for the lowest filling of the orbitals (14 atoms, 12 k-points, spin-polarised, light settings): 2.0 min on 4 vCPUs (Intel Xeon).", "Together these used 2.5 vCPU-hours."]}}